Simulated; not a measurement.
{"formula": "CuIn2Se3I", "space_group": "Cm", "property": "spin–orbit splittings at the band edges", "method": {"name": "r²SCAN with spin–orbit coupling", "program": "dft", "known_error": "In our tests on 11 semiconductors with no atom heavier than tellurium, r²SCAN's split-off energies were typically 5% under the measured ones (in Carrier and Wei, arXiv:cond-mat/0403409), while its gaps are usually too narrow, and its spin splittings have had only one test against measurement (Sakano et al., arXiv:1205.3005)."}, "notes": ["The bands, and so the gap, were made self-consistent with spin–orbit coupling, with no atom moved.", "The remaining notes are on the crystal's structure and ground state.", "r²SCAN binds monovalent Cu in halides too weakly against divalent Cu and the metal, by 0.3 to 0.5 eV for each Cu atom in our tests against measurement. So it makes the real CuCl, CuBr and CuI unstable, and halides with less Cu too stable.", "r²SCAN+rVV10 puts Cu's and Ag's filled d levels too high, so such a compound's gap is typically 0.6 to 1.1 eV too narrow, and can close."], "caution": "Some of these results are doubtful; see the notes after them.", "values": {"r²SCAN_gap_without_the_coupling_eV": 0.55, "r²SCAN_gap_with_the_coupling_eV": 0.53, "valence_top_at": "Γ", "conduction_bottom_at": "Γ", "valence_spin_splitting_meV": 3, "valence_spin_splitting_coefficient_α_eV_Å": 0.33, "conduction_spin_splitting_meV": 0, "conduction_spin_splitting_coefficient_α_eV_Å": 0.21}, "structure": {"cell": {"a": 13.75, "b": 4.105, "c": 7.126, "beta": 99.92}, "sites": [["Cu", "2a", 0, 0, 0], ["In", "2a", 0.2667, 0, 0.7351], ["In", "2a", 0.5094, 0, 0.4873], ["Se", "2a", 0.4571, 0, 0.8264], ["Se", "2a", 0.7045, 0, 0.5188], ["Se", "2a", 0.9369, 0, 0.291], ["I", "2a", 0.1954, 0, 0.0704]], "relaxed_in": "r²SCAN+rVV10", "starting_structure": "a calculated one from the Materials Project"}, "ground_state": {"method": "r²SCAN+rVV10", "program": "dft", "energy_above_hull_meV_per_atom": 20, "magnetic_order": "none"}, "notes_on_the_results": {"notes": ["r²SCAN's gap with the coupling, 0.53 eV, is well under HSE06's with spin–orbit coupling, 1.20, which can make the spin splittings many times too large.", "Without the coupling, neither edge is a threefold level that lies clear of the other bands, so no split-off energy is given.", "Spins at the valence edge: the band's two branches lie 2.7 meV apart. The edge lies 0.015 Å⁻¹ from Γ, where time reversal makes them meet, and under 1 meV higher than the band there. Near Γ they part by 2αk, with a linear coefficient α of 0.33 eV Å along [0 1 0], 0.10 roughly along [1 0 3], and next to nothing at right angles to both. The edge's offset is partly in a direction with less splitting, and parts the levels only as 0.004 Å⁻¹ would at the largest α. The spins keep mostly to one axis, roughly along [1 0 1]. Their component along it makes up 93% of their squared length, with each direction of k weighted by its splitting squared. Rashba's pattern makes up 73% of the spins' squared length, with the same weights.", "Spins at the conduction edge: the band's two branches lie within 1 meV of each other. Near Γ they part by 2αk, with a linear coefficient α of 0.21 eV Å across [1 0 −1] and next to nothing along it. The spins circle round the point at right angles to k, in Rashba's pattern. Their component along any one axis makes up at most 50% of their squared length, with each direction of k weighted by its splitting squared. Rashba's pattern makes up 100% of the spins' squared length, with the same weights."]}, "run_times": {"this_property": ["r²SCAN single point, 2 runs (7 atoms): 14 s (60 k-points) and 19 s (192 k-points) on 4 vCPUs (Intel Xeon).", "r²SCAN single point with band energies (7 atoms, 128 k-points, bands at 180 k-points): 36 s on 16 vCPUs (Intel Xeon).", "r²SCAN single point with band energies, 2 runs (7 atoms, 128 k-points): 19 s (bands at 15 k-points) and 24 s (bands at 10 k-points) on 4 vCPUs (Intel Xeon).", "r²SCAN+SOC single point with band energies (7 atoms, 80 k-points, with a search for the band edges over many further k-points): 42 s on 16 vCPUs (Intel Xeon).", "Together these used 26 vCPU-minutes."]}}